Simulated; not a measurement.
{"formula": "IrPtP", "space_group": "P2_1/c", "property": "band gap", "method": {"name": "HSE06, without phonons or spin–orbit coupling, but for the values that name the coupling", "program": "dft", "known_error": "In our tests HSE06 closed several narrow gaps, of up to 0.3 eV, and an optical one of 0.75 eV. A zero can also be false where the real crystal has a lower symmetry."}, "structure": {"cell": {"a": 5.989, "b": 5.684, "c": 5.419, "beta": 94.38}, "sites": [["Ir", "4e", 0.2249, 0.1564, 0.1979], ["Pt", "4e", 0.3656, 0.6912, 0.0223], ["P", "4e", 0.1392, 0.5305, 0.3138]], "relaxed_in": "r²SCAN", "starting_structure": "a calculated one from the Alexandria database"}, "values": {"band_gap_eV": 0.0, "band_gap_with_spin_orbit_eV": 0.0}, "ground_state": {"method": "r²SCAN", "program": "dft", "energy_above_hull_meV_per_atom": 55, "band_gap_eV": 0.0, "band_gap_with_spin_orbit_eV": 0.0, "magnetic_order": "none"}, "notes_on_the_results": {"notes": ["When HSE06 is made self-consistent with spin–orbit coupling, any gap is still under 0.05 eV."]}, "run_times": {"this_property": ["HSE06 single point with band energies (12 atoms, 90 k-points, bands at 13 k-points): 23 s on 16 vCPUs (AMD EPYC).", "HSE06+SOC single point with band energies (12 atoms, 90 k-points, bands at 4 k-points): 4.2 min on 32 vCPUs (Intel Xeon).", "Together these used 2.3 vCPU-hours."]}}